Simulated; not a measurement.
{"property": "core-level binding energies and their shifts (XPS)", "surface": "bare Ir(111)", "species": "BCl3 (boron trichloride), adsorbed whole. Its B is bonded to 1 Ir of the surface; 2 of its Cl are each bonded to 1 Ir of the surface.", "series": ["Core levels after adsorption of chlorinating gases on bare Ir(111), changing the gas", "Core levels after adsorption of compounds of B on bare Ir(111), changing the ligands", "Core levels after adsorption of the compounds MCl3 on bare Ir(111), changing the central atom M", "Core levels after adsorption of BCl3 on the close-packed faces of bare metals, changing the metal"], "slab": "The slab was cut from the bulk crystal, with 4 atomic layers. The lowest 2 are held at the bulk's places. Here its cell has 64 Ir, B and 3 Cl in all, on 1.02 nm², which makes 0.98 of the added species per nm².", "definition": "A binding energy is the energy that takes one electron out of that atom's core shell, with the other electrons relaxed and the nuclei held, as in the main line of an X-ray photoelectron spectrum (XPS). It counts from the Fermi level. For a shift from a gas, the clean face's work function is added. A shift is this line less the other, so that a positive one is a higher binding energy. Its initial-state part is the change in the depth of the shell's Kohn–Sham level without a hole, and its final-state part is the rest, which is negative where the hole is better screened. Satellites, multiplets and vibrations are left out.", "method": "Plane-wave PAW DFT in VASP 6.6.1, in r²SCAN, RPBE and PBEsol, all on that one structure, with a cutoff of 450 eV, real-space projectors, Gaussian smearing of 0.15 eV, a shifted 3×3 mesh, and the Coulomb kernel cut off across the vacuum. The PAW files are Ir, B and Cl_GW. Each energy is the difference of two self-consistent total energies, with and without the hole (ΔSCF). The hole is spherical and has no spin, and the rest of the core is frozen. The runs have no spin. The electron goes to the Fermi level. Our own classical correction, for a charge and its mirror image with the calculated dipole, takes out the repulsion of the hole's periodic images. Charges are Bader's, from critic2, and count the hole's own. They're only a rough guide to a shift, since a hole makes its atom's basin swell, and the border between two atoms of one element moves easily. So a species' gain of Bader electrons overstates what the hole draws from the slab, most of all where its atom is bonded to the surface. A bond here is a distance within about 0.4 Å of the sum of two covalent radii.", "scale": "The calculation gives only differences, so each functional is made to match one measured line of each element, which no shift depends on: B 1s at 199.98 eV in BCl3 gas (as given by Beach, 1985); Cl 2p3/2 at 207.39 eV in HCl gas (as given by Beach, 1985); Ir 4f7/2 at 60.8 eV from the Fermi level in iridium (as given by the X-Ray Data Booklet).", "known_errors": "Our lab check was on faces of metals, clean and with atoms or small molecules. r²SCAN missed 19 measured shifts of the substrate's own top atoms by 0.07 eV on average, or 20% of their mean size (RPBE by 0.06 eV and PBEsol by 0.06 eV), and by 0.1 at most, and had the right sign in 15 of the 15 of 0.2 eV or more. It missed 34 binding energies by 0.20 eV on average, or 0.05% (RPBE by 0.26 eV and PBEsol by 0.27 eV), and by 0.7 at most. In a change of those from one species or surface to another it missed by 0.29 eV, or 23% of the changes' mean size. That met our own marks. It had no case like this one, with such a species on this sort of substrate, so these values' errors may be larger. On the molecules by which we chose the PAW files, r²SCAN's shifts differed on average from those of all-electron PySCF, whose whole core relaxes, by 0.10 eV for B (3%; 5 molecules; 0.12 eV in the final-state part alone) and 0.09 eV for Cl (3%; 7 molecules; 0.03 eV in the final-state part alone). No all-electron calculation has tested the frozen core of Ir. In tests on Al, Cu or Ru, a line moved by 0.02 eV on average and 0.07 at most with the holes twice as far apart, at the same coverage (6 holes, in PBEsol); by 0.01 eV on average and 0.02 at most with a finer k-mesh (6 holes, in PBEsol); by 0.04 eV on average and 0.14 at most with a cutoff of 600 eV and exact projectors (6 holes, in r²SCAN). At the top of a tall species the holes' distance moved one by 0.11 eV. No thicker slab of a metal was tested. No shift of a surface species from a free molecule was checked against measurements, and such a one also has the error of the face's vacuum level. The lines are for this coverage, and include the field of the species in the other cells. In three PBEsol tests outside metals, a quarter of the coverage moved a line by 0.14 to 0.37 eV, or 14 to 27% of the species' change to the vacuum level. A line also depends on its structure: bonds 0.02 Å shorter moved one molecule's Hf 4f by 0.22 eV.", "substrate": {"about": "Its own lines are of a hole in a supercell of 64 atoms of the bulk crystal, at the slab's calculated lattice. The scales' crystals have lattices of their own, so even a pure metal's line can differ a little from the one that sets its scale.", "binding_energy_eV": {"Ir 4f7/2": {"r²SCAN": 60.81, "RPBE": 60.81, "PBEsol": 60.81}}, "clean_face's_work_function_eV": {"r²SCAN": 5.56, "RPBE": 5.35, "PBEsol": 5.64}, "work_function_with_the_species_in_r²SCAN_eV": 5.61}, "lines": [{"line": "B 1s", "atom": "B1", "which_is": "B in BCl3, bonded to 3 Cl, and to Ir of the surface", "atoms_like_it_with_itself": 1, "bond_lengths_ang": {"Cl": [1.78, 1.97, 1.97], "surface Ir": [2.12]}, "height_over_the_clean_face's_outermost_heavy_atom_ang": 2.1, "binding_energy_eV": {"r²SCAN": 190.79, "RPBE": 191.11, "PBEsol": 191.05}, "shifts": [{"from": "free BCl3's B bonded to 3 Cl", "eV": {"r²SCAN": -3.62, "RPBE": -3.52, "PBEsol": -3.28}, "initial-state_part_in_r²SCAN_eV": -0.54, "final-state_part_in_r²SCAN_eV": -3.08}], "in_r²SCAN": {"bader_charge_without_and_with_the_hole_e": [1.49, 0.28], "species'_gain_of_bader_electrons_with_the_hole": 1.03, "correction_for_the_hole's_images_already_included_eV": -0.01}}, {"line": "Cl 2p3/2", "atom": "Cl2", "which_is": "Cl in BCl3, bonded to B, and to Ir of the surface", "atoms_like_it_with_itself": 2, "bond_lengths_ang": {"B": [1.97], "surface Ir": [2.42]}, "height_over_the_clean_face's_outermost_heavy_atom_ang": 2.4, "binding_energy_eV": {"r²SCAN": 198.65, "RPBE": 198.73, "PBEsol": 198.75}, "shifts": [{"from": "free BCl3's Cl bonded to B", "eV": {"r²SCAN": -2.66, "RPBE": -2.7, "PBEsol": -2.48}, "initial-state_part_in_r²SCAN_eV": 0.63, "final-state_part_in_r²SCAN_eV": -3.29}], "in_r²SCAN": {"bader_charge_without_and_with_the_hole_e": [-0.52, -0.02], "species'_gain_of_bader_electrons_with_the_hole": 0.64, "correction_for_the_hole's_images_already_included_eV": -0.02}}, {"line": "Cl 2p3/2", "atom": "Cl3", "which_is": "Cl in BCl3, bonded to B", "atoms_like_it_with_itself": 1, "bond_lengths_ang": {"B": [1.78]}, "height_over_the_clean_face's_outermost_heavy_atom_ang": 3.4, "binding_energy_eV": {"r²SCAN": 198.47, "RPBE": 198.56, "PBEsol": 198.52}, "shifts": [{"from": "free BCl3's Cl bonded to B", "eV": {"r²SCAN": -2.84, "RPBE": -2.87, "PBEsol": -2.7}, "initial-state_part_in_r²SCAN_eV": -0.48, "final-state_part_in_r²SCAN_eV": -2.36}], "in_r²SCAN": {"bader_charge_without_and_with_the_hole_e": [-0.7, -0.02], "species'_gain_of_bader_electrons_with_the_hole": 0.6, "correction_for_the_hole's_images_already_included_eV": -0.1}}, {"line": "Ir 4f7/2", "atom": "Ir4", "which_is": "surface Ir bonded to 9 Ir, and to B of the species", "atoms_like_it_with_itself": 1, "bond_lengths_ang": {"Ir": "2.70 to 2.77", "species B": [2.12]}, "height_over_the_clean_face's_outermost_heavy_atom_ang": 0.1, "binding_energy_eV": {"r²SCAN": 60.37, "RPBE": 60.38, "PBEsol": 60.37}, "shifts": [{"from": "the substrate's own line", "eV": {"r²SCAN": -0.44, "RPBE": -0.43, "PBEsol": -0.44}, "initial-state_part_in_r²SCAN_eV": -0.61, "final-state_part_in_r²SCAN_eV": 0.17}], "in_r²SCAN": {"bader_charge_without_and_with_the_hole_e": [-0.19, -0.36], "correction_for_the_hole's_images_already_included_eV": 0.0}}, {"line": "Ir 4f7/2", "atom": "Ir5", "which_is": "surface Ir bonded to 9 Ir, and to Cl of the species", "atoms_like_it_with_itself": 2, "bond_lengths_ang": {"Ir": "2.67 to 2.80", "species Cl": [2.42]}, "height_over_the_clean_face's_outermost_heavy_atom_ang": 0.0, "binding_energy_eV": {"r²SCAN": 60.59, "RPBE": 60.59, "PBEsol": 60.6}, "shifts": [{"from": "the substrate's own line", "eV": {"r²SCAN": -0.22, "RPBE": -0.22, "PBEsol": -0.2}, "initial-state_part_in_r²SCAN_eV": -0.27, "final-state_part_in_r²SCAN_eV": 0.05}], "in_r²SCAN": {"bader_charge_without_and_with_the_hole_e": [0.08, -0.08], "correction_for_the_hole's_images_already_included_eV": 0.0}}], "agreement_of_the_functionals": {"shifts_whose_sign_they_agree_on": 5, "shifts_whose_sign_they_disagree_on": 0, "their_mean_span": "0.15 eV, or 8% of the shifts' mean size"}, "clean_face's_top_atoms'_binding_energies_in_r²SCAN_eV": ["Ir bonded to 9 Ir, 0.0 Å deep: 60.34", "Ir bonded to 12 Ir, 2.2 Å deep: 60.96"], "structure": {"about": "In Å, with z along the outward normal. The atoms with lines are numbered, and the rest of the species and the slab's nearest atoms follow.", "cell_ang": [[10.844, 0.0, 0.0], [-5.422, 9.391, 0.0], [0.0, 0.0, 20.0]], "atoms": ["B1 0.00 0.00 0.00", "Cl2 1.49 -1.26 0.28", "Cl3 0.01 1.25 1.27", "Ir4 0.00 0.61 -2.03", "Ir5 -1.40 -1.76 -2.09", "Cl -1.51 -1.24 0.27", "Ir 1.39 -1.76 -2.09", "Ir -1.35 -3.28 -4.29", "Ir -2.70 -0.96 -4.31", "Ir -1.35 2.95 -2.15", "Ir 1.35 2.95 -2.15", "Ir -2.73 -4.11 -2.15", "Ir -4.10 -1.75 -2.16", "Ir 0.00 -0.95 -4.28", "Ir 2.73 0.63 -2.16", "Ir -2.74 0.63 -2.16", "Ir 0.00 -4.12 -2.15", "Ir -1.35 1.38 -4.32", "Ir 1.35 1.38 -4.32"]}, "run_times": ["the ground state of a slab in VASP, in PBEsol and then RPBE and then r²SCAN (68 atoms): 1,747 s on 16 vCPUs (AMD EPYC).", "a core hole of a slab in VASP, in PBEsol and then RPBE and then r²SCAN, 5 runs (68 atoms): 1,231 to 3,693 s each on 16 vCPUs (AMD EPYC, Intel Xeon)."]}